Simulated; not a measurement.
{"formula": "CaB4O7", "space_group": "Pmn2_1", "property": "Raman spectrum", "method": {"name": "harmonic modes at Γ, from force constants, Born charges and Raman tensors by perturbation theory in r²SCAN, with Placzek's formula for a powder's areas at 532 nm and 300 K, off resonance", "program": "The DFT code, with our own scripts for the modes, their symmetries and their areas", "known_error": "In our tests on 40 insulators, half of 110 measured Raman lines were met within 1.4%, and nine in ten within 7%; the line of largest area was the one that is measured strongest in 8 of 10 crystals (whose spectra we took from memory), and no efficiency was set against a measured one."}, "notes": ["Strongest means of largest area. Widths aren't calculated, and a narrow line may stand taller.", "Only a few kinds of bond are examined in naming a mode's motion, so it may also stretch others.", "Polar modes are given at their transverse frequencies, with only the Raman area that is scattered within about 15 cm⁻¹ of those. Their longitudinal and oblique waves scatter at other frequencies, and are left out of the lines, the total and the shares.", "The remaining notes are on the crystal's structure and ground state.", "A real form can lie above another if it is made at high pressure or temperature. DFT can also misrank two forms, as r²SCAN puts rutile above anatase, and hcp Co above bcc.", "The gap in r²SCAN is typically 20 to 30% too narrow, by our tests."], "caution": "Some of these results are doubtful; see the notes after them.", "values": {"lines_allowed_by_symmetry": 69, "strongest_line_cm-1": 645, "strongest_line_percent_of_area": 11, "strongest_line_efficiency_1e-9_per_cm_per_sr": 4.7, "total_efficiency_1e-9_per_cm_per_sr": 42, "lines": [{"frequency_cm-1": 110, "symmetry": "A1", "area_percent_of_strongest": 22, "kinetic_energy_and_motion": "Ca 97%"}, {"frequency_cm-1": 129, "symmetry": "B2", "area_percent_of_strongest": 10, "kinetic_energy_and_motion": "Ca 78%, O 17%"}, {"frequency_cm-1": 143, "symmetry": "B2", "area_percent_of_strongest": 4, "kinetic_energy_and_motion": "Ca 95%"}, {"frequency_cm-1": 148, "symmetry": "B1", "area_percent_of_strongest": 5, "kinetic_energy_and_motion": "O 73%, B 25%"}, {"frequency_cm-1": 154, "symmetry": "A2", "area_percent_of_strongest": 4, "kinetic_energy_and_motion": "O 65%, B 22%"}, {"frequency_cm-1": 164, "symmetry": "A1", "area_percent_of_strongest": 80, "kinetic_energy_and_motion": "Ca 75%, O 20%"}, {"frequency_cm-1": 173, "symmetry": "B1", "area_percent_of_strongest": 27, "kinetic_energy_and_motion": "Ca 75%, O 20%"}, {"frequency_cm-1": 219, "symmetry": "A2", "area_percent_of_strongest": 5, "kinetic_energy_and_motion": "Ca 83%"}, {"frequency_cm-1": 261, "symmetry": "A2", "area_percent_of_strongest": 84, "kinetic_energy_and_motion": "O 88%"}, {"frequency_cm-1": 262, "symmetry": "B2", "area_percent_of_strongest": "<1", "kinetic_energy_and_motion": "O 95%"}, {"frequency_cm-1": 277, "symmetry": "B1", "area_percent_of_strongest": 94, "kinetic_energy_and_motion": "O 97%"}, {"frequency_cm-1": 283, "symmetry": "A1", "area_percent_of_strongest": 15, "kinetic_energy_and_motion": "O 90%"}, {"frequency_cm-1": 286, "symmetry": "B2", "area_percent_of_strongest": 2, "kinetic_energy_and_motion": "O 77%, B 21%"}, {"frequency_cm-1": 292, "symmetry": "A1", "area_percent_of_strongest": 10, "kinetic_energy_and_motion": "O 83%, B 16%"}, {"frequency_cm-1": 305, "symmetry": "B2", "area_percent_of_strongest": "<1", "kinetic_energy_and_motion": "O 81%, B 16%"}, {"frequency_cm-1": 319, "symmetry": "A2", "area_percent_of_strongest": 5, "kinetic_energy_and_motion": "O 88%"}, {"frequency_cm-1": 367, "symmetry": "A1", "area_percent_of_strongest": 51, "kinetic_energy_and_motion": "O 90%"}, {"frequency_cm-1": 414, "symmetry": "A2", "area_percent_of_strongest": 20, "kinetic_energy_and_motion": "O 91%"}, {"frequency_cm-1": 443, "symmetry": "A1", "area_percent_of_strongest": 50, "kinetic_energy_and_motion": "O 96%"}, {"frequency_cm-1": 455, "symmetry": "B1", "area_percent_of_strongest": 9, "kinetic_energy_and_motion": "O 79%, B 21%"}, {"frequency_cm-1": 470, "symmetry": "B2", "area_percent_of_strongest": 2, "kinetic_energy_and_motion": "O 89%"}, {"frequency_cm-1": 502, "symmetry": "A1", "area_percent_of_strongest": 76, "kinetic_energy_and_motion": "O 85%"}, {"frequency_cm-1": 504, "symmetry": "A2", "area_percent_of_strongest": 5, "kinetic_energy_and_motion": "O 62%, B 38%"}, {"frequency_cm-1": 511, "symmetry": "B1", "area_percent_of_strongest": 3, "kinetic_energy_and_motion": "O 94%"}, {"frequency_cm-1": 517, "symmetry": "B2", "area_percent_of_strongest": 6, "kinetic_energy_and_motion": "O 93%"}, {"frequency_cm-1": 542, "symmetry": "A2", "area_percent_of_strongest": 7, "kinetic_energy_and_motion": "O 71%, B 29%"}, {"frequency_cm-1": 572, "symmetry": "B2", "area_percent_of_strongest": 13, "kinetic_energy_and_motion": "O 94%"}, {"frequency_cm-1": 586, "symmetry": "A1", "area_percent_of_strongest": 69, "kinetic_energy_and_motion": "O 78%, B 22%"}, {"frequency_cm-1": 616, "symmetry": "B1", "area_percent_of_strongest": 3, "kinetic_energy_and_motion": "O 88%"}, {"frequency_cm-1": 622, "symmetry": "A2", "area_percent_of_strongest": "<1", "kinetic_energy_and_motion": "O 71%, B 29%"}, {"frequency_cm-1": 635, "symmetry": "B2", "area_percent_of_strongest": 1, "kinetic_energy_and_motion": "O 88%"}, {"frequency_cm-1": 645, "symmetry": "A1", "area_percent_of_strongest": 100, "kinetic_energy_and_motion": "O 84%, B 16%"}, {"frequency_cm-1": 655, "symmetry": "B1", "area_percent_of_strongest": 7, "kinetic_energy_and_motion": "B 61%, O 39%"}, {"frequency_cm-1": 657, "symmetry": "A1", "area_percent_of_strongest": 15, "kinetic_energy_and_motion": "O 52%, B 48%"}, {"frequency_cm-1": 663, "symmetry": "A2", "area_percent_of_strongest": "<1", "kinetic_energy_and_motion": "B 66%, O 34%; stretches B–O"}, {"frequency_cm-1": 670, "symmetry": "B1", "area_percent_of_strongest": "<1", "kinetic_energy_and_motion": "O 61%, B 39%"}, {"frequency_cm-1": 731, "symmetry": "A1", "area_percent_of_strongest": 7, "kinetic_energy_and_motion": "B 57%, O 43%; stretches B–O"}, {"frequency_cm-1": 741, "symmetry": "A2", "area_percent_of_strongest": 2, "kinetic_energy_and_motion": "O 62%, B 38%; stretches B–O"}, {"frequency_cm-1": 747, "symmetry": "B2", "area_percent_of_strongest": 3, "kinetic_energy_and_motion": "B 58%, O 42%"}, {"frequency_cm-1": 764, "symmetry": "A1", "area_percent_of_strongest": 3, "kinetic_energy_and_motion": "O 53%, B 47%; stretches B–O"}, {"frequency_cm-1": 770, "symmetry": "A2", "area_percent_of_strongest": 1, "kinetic_energy_and_motion": "O 64%, B 36%; stretches B–O"}, {"frequency_cm-1": 803, "symmetry": "B1", "area_percent_of_strongest": "<1", "kinetic_energy_and_motion": "O 59%, B 41%; stretches B–O"}, {"frequency_cm-1": 809, "symmetry": "B2", "area_percent_of_strongest": "<1", "kinetic_energy_and_motion": "O 59%, B 41%; stretches B–O"}, {"frequency_cm-1": 812, "symmetry": "A2", "area_percent_of_strongest": 2, "kinetic_energy_and_motion": "O 87%"}, {"frequency_cm-1": 813, "symmetry": "B1", "area_percent_of_strongest": 1, "kinetic_energy_and_motion": "O 82%, B 18%; stretches B–O"}, {"frequency_cm-1": 822, "symmetry": "A1", "area_percent_of_strongest": 4, "kinetic_energy_and_motion": "O 90%"}, {"frequency_cm-1": 830, "symmetry": "B2", "area_percent_of_strongest": 2, "kinetic_energy_and_motion": "O 91%; stretches B–O"}, {"frequency_cm-1": 899, "symmetry": "B1", "area_percent_of_strongest": 2, "kinetic_energy_and_motion": "O 65%, B 35%; stretches B–O"}, {"frequency_cm-1": 901, "symmetry": "A1", "area_percent_of_strongest": 7, "kinetic_energy_and_motion": "O 53%, B 46%; stretches B–O"}, {"frequency_cm-1": 908, "symmetry": "B2", "area_percent_of_strongest": 1, "kinetic_energy_and_motion": "O 72%, B 28%; stretches B–O"}, {"frequency_cm-1": 936, "symmetry": "A2", "area_percent_of_strongest": 3, "kinetic_energy_and_motion": "B 57%, O 43%; stretches B–O"}, {"frequency_cm-1": 938, "symmetry": "B1", "area_percent_of_strongest": 6, "kinetic_energy_and_motion": "B 64%, O 36%; stretches B–O"}, {"frequency_cm-1": 962, "symmetry": "B2", "area_percent_of_strongest": "<1", "kinetic_energy_and_motion": "B 69%, O 31%; stretches B–O"}, {"frequency_cm-1": 979, "symmetry": "B2", "area_percent_of_strongest": 5, "kinetic_energy_and_motion": "B 70%, O 30%; stretches B–O"}, {"frequency_cm-1": 986, "symmetry": "B1", "area_percent_of_strongest": 2, "kinetic_energy_and_motion": "B 73%, O 27%; stretches B–O"}, {"frequency_cm-1": 999, "symmetry": "A1", "area_percent_of_strongest": 1, "kinetic_energy_and_motion": "B 59%, O 41%; stretches B–O"}, {"frequency_cm-1": 1004, "symmetry": "A2", "area_percent_of_strongest": "<1", "kinetic_energy_and_motion": "B 59%, O 41%; stretches B–O"}, {"frequency_cm-1": 1034, "symmetry": "B1", "area_percent_of_strongest": "<1", "kinetic_energy_and_motion": "B 53%, O 47%; stretches B–O"}, {"frequency_cm-1": 1063, "symmetry": "A1", "area_percent_of_strongest": 4, "kinetic_energy_and_motion": "B 86%; stretches B–O"}, {"frequency_cm-1": 1067, "symmetry": "B1", "area_percent_of_strongest": 1, "kinetic_energy_and_motion": "B 60%, O 40%; stretches B–O"}, {"frequency_cm-1": 1068, "symmetry": "A2", "area_percent_of_strongest": "<1", "kinetic_energy_and_motion": "B 59%, O 41%; stretches B–O"}, {"frequency_cm-1": 1073, "symmetry": "B2", "area_percent_of_strongest": 1, "kinetic_energy_and_motion": "B 64%, O 36%; stretches B–O"}, {"frequency_cm-1": 1078, "symmetry": "B2", "area_percent_of_strongest": 6, "kinetic_energy_and_motion": "B 89%; stretches B–O"}, {"frequency_cm-1": 1098, "symmetry": "A2", "area_percent_of_strongest": "<1", "kinetic_energy_and_motion": "B 67%, O 33%; stretches B–O"}, {"frequency_cm-1": 1110, "symmetry": "A1", "area_percent_of_strongest": 7, "kinetic_energy_and_motion": "B 78%, O 22%; stretches B–O"}, {"frequency_cm-1": 1155, "symmetry": "A1", "area_percent_of_strongest": 2, "kinetic_energy_and_motion": "B 55%, O 45%; stretches B–O"}, {"frequency_cm-1": 1193, "symmetry": "A2", "area_percent_of_strongest": 8, "kinetic_energy_and_motion": "B 54%, O 46%; stretches B–O"}, {"frequency_cm-1": 1215, "symmetry": "B1", "area_percent_of_strongest": "<1", "kinetic_energy_and_motion": "B 64%, O 36%; stretches B–O"}, {"frequency_cm-1": 1344, "symmetry": "B2", "area_percent_of_strongest": "<1", "kinetic_energy_and_motion": "B 67%, O 33%; stretches B–O"}], "optical_modes_by_where_symmetry_allows_them": {"Raman": "17A2", "Raman and infrared": "18A1 + 16B1 + 18B2"}, "mean_electronic_permittivity": 3.02}, "structure": {"cell": {"a": 10.583, "b": 4.367, "c": 4.192}, "sites": [["Ca", "2a", 0, 0.1955, 0], ["B", "4b", 0.1206, 0.6731, 0.4933], ["B", "4b", 0.2493, 0.8218, 0.0164], ["O", "2a", 0, 0.7831, 0.6033], ["O", "4b", 0.1336, 0.7229, 0.1529], ["O", "4b", 0.1378, 0.3522, 0.5704], ["O", "4b", 0.2251, 0.8629, 0.6571]], "relaxed_in": "r²SCAN", "starting_structure": "a calculated one from the Materials Project"}, "ground_state": {"method": "r²SCAN", "program": "dft", "energy_above_hull_meV_per_atom": 6, "magnetic_order": "none"}, "notes_on_the_results": {"notes": ["The line at 277 cm⁻¹ is 94% as strong as the strongest, so a small error could make them change places.", "In the vibration at 645 cm⁻¹, with the largest move of an atom taken as 0.1 Å, the first-order changes of length include −0.03 to +0.04 Å for B–O (1.42 to 1.54 Å long, and changing most at 1.43) and −0.10 to +0.03 Å for Ca–O (2.42 to 2.88 Å long, and changing most at 2.42).", "For the three strongest lines, the sites with at least 15% of the kinetic energy are: O3 (43%) and O4 (23%) in the A1 line at 645 cm⁻¹; O3 (59%) and O2 (24%) in the B1 line at 277 cm⁻¹; O2 (43%), O3 (26%) and O4 (16%) in the A2 line at 261 cm⁻¹. An element's sites are numbered in the structure's order.", "A separate calculation of its harmonic spectrum, by frozen waves, found no imaginary mode at its own wavevectors.", "The remaining notes are on the crystal's structure and ground state.", "The crystal lies 6 meV per atom above another structure of this formula, one from the Materials Project in space group P2_1/c."]}, "run_times": {"this_property": ["r²SCAN DFPT Γ-point phonons, permittivity and Born charges with their ground state (24 atoms, 60 k-points, further k-points of its own for the field's response): 46 s on 16 vCPUs (AMD EPYC).", "r²SCAN DFPT Raman tensors and χ⁽²⁾ with their ground state (24 atoms, 32 k-points, further k-points of its own for the field's response): 35 s on 16 vCPUs (AMD EPYC).", "Together these used 22 vCPU-minutes."]}}